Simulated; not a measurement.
{"formula": "NiRuSe4", "space_group": "P2_1/c", "property": "refractive index and optical absorption", "method": {"name": "r²SCAN by independent particles, moved to HSE06's gap, without excitons, local fields, phonons or spin–orbit coupling", "program": "dft", "known_error": "We have no test on magnets, and in our tests on 54 other crystals with direct gaps over 1.2 eV, it missed the refractive index measured below the gap by 3% on average."}, "notes": ["HSE06 can open a false gap in a magnetic chalcogenide, pnictide or intermetallic compound of V, Cr, Fe, Co or Ni that is really a metal, or make a real gap far too wide: in one of our tests three times the measured one.", "The onsets share the error of HSE06's gap. In our tests on 44 magnetic insulators of 3d metals, HSE06 missed the measured gap, mostly an edge of absorption, by 0.7 eV on average, and was usually too wide.", "The remaining notes are on the crystal's structure and ground state.", "r²SCAN's large moments can open a gap in a chalcogenide or pnictide of Fe, Co or Ni that is really a metal, as FeSe is, though a real gap may also be over twice as wide.", "r²SCAN can choose the wrong magnetic order, or give one to a crystal that really has none."], "caution": "Some of these results are doubtful; see the notes after them.", "structure": {"cell": {"a": 6.002, "b": 6.006, "c": 6.004, "beta": 90.21}, "sites": [["Ni", "2a", 0, 0, 0], ["Ru", "2d", 0.5, 0, 0.5], ["Se", "4e", 0.1194, 0.115, 0.3866], ["Se", "4e", 0.3871, 0.6204, 0.3789]], "relaxed_in": "r²SCAN", "starting_structure": "a calculated one, made by putting other elements into a structure from the Materials Project or the Crystallography Open Database and relaxing it with the learned potential PET-OMat"}, "values": {"refractive_index_at_long_wavelengths": 3.89, "electronic_permittivity": 15.1, "refractive_index_at_589_nm": 4.74, "refractive_index_at_589_nm_by_polarisation": {"at 36° from c": 4.54, "along b": 4.78, "at 36° from a": 4.9}, "birefringence_at_long_wavelengths": 0.198, "birefringence_at_589_nm": 0.357, "abbe_number": null, "onset_of_direct_absorption_at_1_per_μm_eV": 1.09, "onset_above_band_gap_eV": 0.27, "onset_of_direct_absorption_at_10_per_μm_eV": 1.72, "direct_absorption_at_589_nm_per_μm": 23, "efficiency_of_an_ideal_solar_cell_0.5_μm_thick_by_direct_absorption_percent": 21.0}, "ground_state": {"method": "r²SCAN", "program": "dft", "energy_above_hull_meV_per_atom": 8, "magnetic_order": "antiferromagnetic"}, "notes_on_the_results": {"notes": ["Every transition is moved up by 0.72 eV, which makes the least direct gap 1.03 eV, as in HSE06. The band gap in HSE06 is 0.82 eV, and without phonons nothing is absorbed between the two.", "The transition across r²SCAN's least direct gap, at Γ, is weak: its Kane energy 2|p|²/m is 0.24 eV, as a mean over polarisations. No transition at that point up to 3.0 eV higher has a mean Kane energy of 1 eV.", "Some polarisation reaches 1 per μm at 1.05 eV, and at 1.32 eV all of them do, a spread of 0.27 eV. The first polarisation lies along b and the last at 19° from a, 90° apart.", "Up to 8 eV, the mean ε₂, smoothed, has a peak of 16 at 3.8 eV.", "Light of 589 nm lies above the direct gap, so the index there is the real part of a complex one, which we haven't tested and which can change fast with the wavelength. The mean index doesn't rise from 656 nm to 486, where it is 4.60 and 4.50, so it has no Abbe number.", "Sunlight (AM1.5G) offers 53.2 mA/cm² above the band gap of 0.82 eV, of which a film 500 nm thick on a mirror, with no reflection at its front, absorbs 42.8 by direct transitions. With only the radiative loss of a perfect absorber with that gap, a film's efficiency would be 21.0%. That is as uncertain as the absorption near the edge.", "The shift exceeds the gap that it corrects, so the strength of the absorption near the edge is uncertain. Where that absorption is strong, the index is uncertain too, even at long wavelengths. In a magnet one shift for all transitions is crude, and those within an ion's own shell, which colour many such crystals, are missing."]}, "run_times": {"this_property": ["HSE06 single point with band energies (12 atoms, 36 k-points, bands at 10 k-points, spin-polarised): 90 s on 16 vCPUs (AMD EPYC).", "PBEsol+U single point, 6 runs (12 atoms, 16 k-points, spin-polarised): 12 to 47 s each on 4 vCPUs (AMD EPYC), summing to 2.7 min.", "PBEsol+U search for the lowest filling of the orbitals (12 atoms, 16 k-points, spin-polarised, light settings): 27 s on 4 vCPUs (AMD EPYC).", "HSE06 single point with band energies (12 atoms, 36 k-points, bands at 10 k-points, spin-polarised): 12 min on 16 vCPUs (AMD EPYC).", "r²SCAN single point with independent-particle optics, 2 runs (12 atoms, 180 k-points, spin-polarised): 84 s (1 k-point for the optics, 35 empty bands) and 63 min (64 empty bands) on 16 vCPUs (AMD EPYC).", "Together these used 21 vCPU-hours."]}}